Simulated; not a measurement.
{"formula": "Co3Ni2Ir2", "space_group": "C2/m", "property": "Mössbauer parameters", "of": {"nucleus": "193Ir"}, "method": {"name": "r²SCAN", "program": "dft", "known_error": "These runs use the DFT code's usual PAW data, as the ground state did."}, "notes": ["The hyperfine field rests on the calculated magnetic order, leaves out its orbital and dipolar parts, which can be as large, and isn't given as a value. It has hardly been tested at this nucleus, and may be several times off.", "Spin–orbit coupling is left out, which can move the gradients at and beside Ir. In our tests it moved some heavy elements' by next to nothing, and Bi's in Bi₂Se₃ by over half.", "The gradients are those of the magnetic state, whose order, uneven filling of the orbitals or slight distortion can give a site a gradient or an asymmetry that the structure's symmetry forbids.", "Where the asymmetry is near 1, the signs and Vzz's axis say little.", "The remaining notes are on the crystal's structure and ground state.", "r²SCAN puts the magnetic metals Cr, Fe and Co too low in energy beside many of their compounds, so one that has been made can seem unstable, most of all where that element is among its competing phases.", "r²SCAN can give a metal moments that are too large, or that the real one lacks, and can choose the wrong order."], "values": {"sites": {"Ir": {"isomer_shift_mm_per_s": 0.73, "quadrupole_splitting_mm_per_s": -1.16, "Vzz_1e21_V_per_m2": -6.74, "asymmetry": 0.87, "Vzz_axis": "along b (towards a neighbouring Ir)", "contact_hyperfine_field_T": null}}}, "structure": {"cell": {"a": 10.922, "b": 2.614, "c": 6.254, "beta": 110.6}, "sites": [["Co", "2a", 0, 0, 0], ["Co", "4i", 0.2889, 0, 0.871], ["Ni", "4i", 0.4229, 0, 0.2771], ["Ir", "4i", 0.1397, 0, 0.4208]], "relaxed_in": "r²SCAN", "starting_structure": "a calculated one from the Alexandria database"}, "ground_state": {"method": "r²SCAN", "program": "dft", "energy_above_hull_meV_per_atom": 62, "magnetic_order": "ferromagnetic"}, "notes_on_the_results": {"notes": ["The parameters are for atoms at rest. Velocities are for the γ ray of 73 keV. The splitting has the sign of eQVzz, for the ground level's tabulated quadrupole moment Q of +751 mb (Stone, IAEA, INDC(NDS)-0833, 2021).", "At Ir the calculation gives a contact hyperfine field of −48.7 T, counted as positive along the crystal's net spin moment.", "By Löwdin's projections in the DFT code, Ir's d orbitals hold 8.03 electrons, and dxy + dx²−y² − (dxz + dyz)/2 − dz² is +0.12, with z along the axis of Vzz. These counts move charge from anions to cations, so they compare only between sites with like neighbours, and to about 0.03 electron. A positive imbalance makes Vzz more positive, but uneven p orbitals, which aren't counted, often outweigh it.", "The isomer shift is against Ir metal, from the density at the nucleus by a straight line that is fitted to the measured shifts of 7 sites. So few sites make the known error itself unsure, and five of them are complex ions, which we calculated in salts of our own choice."]}, "run_times": {"this_property": ["r²SCAN single point with electric field gradients (7 atoms, 5,082 k-points, spin-polarised): 2.8 min on 16 vCPUs (Intel Xeon).", "r²SCAN single point with electric field gradients on a coarser k-mesh as a check (7 atoms, 2,304 k-points, spin-polarised): 49 s on 16 vCPUs (Intel Xeon).", "r²SCAN single point (7 atoms, 1,152 k-points, spin-polarised): 81 s on 16 vCPUs (Intel Xeon).", "Together these used 79 vCPU-minutes."]}}